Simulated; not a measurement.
{"formula": "Cs3Rb3VBr8", "space_group": "R-3m", "property": "band gap", "method": {"name": "HSE06, without phonons or spin–orbit coupling", "program": "dft", "known_error": "In our tests on 44 magnetic insulators of 3d metals, HSE06 missed the measured gap, mostly an edge of absorption, by 0.7 eV on average, and was usually too wide."}, "notes": ["The least direct gap is taken within one spin.", "Excitations within a partly filled d shell can absorb light far below this gap.", "Coordinates of k are in the reciprocal axes of the conventional cell.", "The remaining notes are on the crystal's structure and ground state.", "r²SCAN+U+rVV10 can choose the wrong magnetic order, or give one to a crystal that really has none."], "caution": "The crystal's structure or ground state is in some doubt; see the notes after the results.", "structure": {"cell": {"a": 9.583, "c": 24.576}, "sites": [["Cs", "9d", 0.5, 0, 0.5], ["Rb", "9e", 0.5, 0, 0], ["V", "3a", 0, 0, 0], ["Br", "6c", 0, 0, 0.2557], ["Br", "18h", 0.1345, 0.8655, 0.0633]], "relaxed_in": "r²SCAN+U+rVV10 (U = 1 eV on V)", "starting_structure": "a calculated one from the Alexandria database"}, "values": {"band_gap_eV": 3.54, "gap_type": "indirect", "valence_top_at": "zone-boundary point k = (0, 0.5, 1)", "conduction_bottom_at": "Γ", "least_direct_gap_eV": 3.62, "least_direct_gap_at": "Γ", "sizes_of_the_largest_moments_within_atomic_spheres_μB": {"V": 2.65}}, "ground_state": {"method": "r²SCAN+U+rVV10", "program": "dft", "energy_above_hull_meV_per_atom": 72, "band_gap_eV": 2.78, "magnetic_order": "ferromagnetic", "kind_of_order_is_decided_in_this_method": false}, "notes_on_the_results": {"notes": ["Both edges belong to the majority spin.", "The remaining notes are on the crystal's structure and ground state.", "The magnetic order is undecided, since the lowest states are too close to rank with confidence. The spins lie 9.6 Å or more apart and hardly couple, so they would be paramagnetic at all but the lowest temperatures."]}, "run_times": {"this_property": ["HSE06 single point with band energies (15 atoms, 16 k-points, bands at 2 k-points, spin-polarised): 62 s on 16 vCPUs (Intel Xeon)."]}}